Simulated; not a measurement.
{"material": "amorphous SiO₂/largely crystalline HfO₂ with an oxide layer of 75% P and 25% Ti", "family": "dipole layers between amorphous silica and largely crystalline hafnia", "design": {"dopant": "P", "codopant": "Ti", "share": 25}, "added_cations_1e14_per_cm2": {"P": 5.44, "Ti": 1.81}, "method": "Learned potentials made this structure. NEP89 quenched the two films, and PET-MAD relaxed them, and then, with every mass set to 25 u, melted the middle of the stack at 5000 K, held it at 3200 K for 4.5 ps, cooled it to 1400 K in 9 ps and then to 100 K, and relaxed it. r²SCAN at 500 eV (PAW, Γ point, dipole correction) then relaxed it for up to 12 steps, towards 0.12 eV/Å. Atoms tagged 0 stayed where the potentials put them, and those tagged 2 moved as one body. The undoped stacks' and crystalline oxides' values were calculated beforehand in the DFT code, with the same PAW files. A threshold shift is the vacuum step of a blank, which is the same stack with a layer of HfO₂, less this stack's. Each film's order is measured by the strongest Bragg peak of its outermost 12 cations, which is 1 in a perfect crystal. With only that many atoms, even a glass has a sizeable peak by chance. They are mostly atoms that are held during the melt, so either film can be less ordered nearer the layer. A cell counts only if a chain of bonds to oxygen joins the silica to the hafnia. By our own rule, a bond is within 1.25 times the sum of two covalent radii, or 3.1 Å for Ag, Cd, Hg, Tl, Pb, Bi and Po. This test wasn't applied to the blank's cells, or to those of the check against measurements. In trials with P alone, no chain of bonds joined the silica to the hafnia in 3 of 16 cells. The shift of such a cell is that of two separate faces with the oxide between them, and not of a bonded gate stack.", "check_against_measurements": "This method missed its check: for six elements, differences between mean shifts were 0.32 V off, where 0.25 was allowed and predicting no change gives 0.44. That supports a large change's direction, and not its size. The other quantities are unchecked. No measured shift was compared for P. Measured with Ti alone, in other stacks: about +0.25 V for 1 nm of its oxide (Maeng et al., Applied Physics Letters 96, 082905, 2010).", "limits": "There is no silicon channel, gate metal or fixed charge, and the layer was put at the interface by hand. The potentials have no explicit long-range electrostatics. PET-MAD's energies favour large dipoles more than r²SCAN's do, so it probably exaggerates differences between layers. The slab's free faces can set its gap. The melt's height is fixed by an assumed volume for each oxide, which the added thickness mostly repeats.", "zero_of_the_shifts": "The blank only adds HfO₂ to HfO₂, which should shift nothing, yet its vacuum step lies 0.26 ± 0.05 V from that of the stack with no layer, for an unknown cause. So the zero of these shifts is unsure by about that much, and those from the blank were mostly more negative than the measured ones.", "threshold_shift_of_all_cells_V": {"mean": -0.419, "standard_error": 0.09, "cells": 112, "mean_from_the_stack_with_no_layer": -0.178}, "r2SCAN": {"vacuum_step_hafnia_less_silica_eV": -0.189, "slab_gap_eV": 1.984, "highest_filled_state_shares": {"O": 0.94, "Si": 0.0, "Hf": 0.02, "P": 0.04, "Ti": 0.0}, "lowest_empty_state_shares": {"O": 0.19, "Si": 0.01, "Hf": 0.0, "P": 0.01, "Ti": 0.79}, "threshold_shift_V": -1.356, "largest_force_left_eV_per_angstrom": 0.053, "dopants": {"P": {"effective_coordination_number": 3.85, "oxygen_bond_angstrom": 1.537, "share_of_its_oxygens_on_Si": 0.21, "share_of_its_oxygens_on_Hf": 0.5}, "Ti": {"effective_coordination_number": 4.25, "oxygen_bond_angstrom": 1.836, "share_of_its_oxygens_on_Si": 0.38, "share_of_its_oxygens_on_Hf": 0.0}}, "strongest_Bragg_peak_of_the_outermost": {"Hf": 1.0, "Si": 0.66}, "fewest_bonds_to_cut_to_part_the_films": 3, "Si_O_Si_bridges": 44, "oxygens_on_one_Si": 8, "O_O_bonds": 0}, "structure_from_the_learned_potentials": {"cell_angstrom": [10.5, 10.5, 30.0], "elements": "O Si Si Si O O O Si O O O O O O O Si O O Si Si O O Si O O Si O O Si O Si O Si O Si O O O Si O O O O O Si Si O O O Si O O O O Si O O Si O O O O O Si O Si O Si Si Si O O O O O Hf O Hf O O Hf Hf Hf Hf Hf O O O Hf O O O O Hf O Hf O O O O O O O O O O O O O Hf O Hf Hf O Hf Hf O O O O Hf Hf O O O Hf O O Hf O Hf Hf Hf O O O Hf O O O O Hf O O O O O O P P O O P P P O O O O O O P O O O Ti O Ti O O O", "tags": "111010100110101011000100100011101000011111101111011010101000010100111010111121111111212121222221221212221222122122211111211122211122221122122121111111111111111111111111111", "positions_angstrom": [[7.725, 7.878, 12.169], [5.645, 8.616, 10.029], [2.857, 6.519, 13.349], [6.634, 8.382, 7.424], [10.33, 1.296, 14.245], [3.826, 2.789, 8.739], [6.224, 1.039, 12.842], [9.465, 2.589, 8.192], [0.504, 2.255, 7.728], [3.321, 5.715, 19.168], [9.919, 8.404, 10.576], [0.215, 10.23, 7.686], [3.428, 7.572, 12.217], [9.564, 5.928, 6.005], [5.894, 9.608, 11.274], [0.152, 10.073, 6.05], [8.333, 0.32, 11.078], [5.317, 4.683, 11.284], [8.408, 1.641, 5.755], [4.251, 2.934, 7.2], [5.741, 6.997, 7.426], [2.107, 9.691, 11.617], [5.97, 5.375, 7.347], [7.142, 5.053, 6.283], [7.758, 5.532, 10.944], [5.689, 0.572, 6.017], [8.088, 7.968, 6.881], [10.138, 7.206, 8.315], [8.967, 1.793, 11.164], [1.408, 6.2, 12.758], [6.3, 5.473, 10.254], [8.391, 1.663, 7.39], [3.163, 2.083, 10.032], [6.766, 9.087, 8.867], [2.854, 0.858, 6.063], [1.548, 0.157, 5.391], [4.211, 0.313, 5.347], [1.826, 1.112, 9.777], [0.199, 7.2, 9.829], [9.305, 5.845, 12.974], [5.902, 3.452, 13.571], [5.798, 7.02, 10.201], [2.37, 3.164, 10.969], [4.683, 4.481, 6.9], [2.838, 8.364, 10.912], [5.402, 4.842, 12.93], [6.578, 5.903, 13.283], [9.075, 2.501, 9.732], [3.076, 2.492, 6.138], [0.158, 5.389, 12.203], [1.776, 7.593, 9.984], [6.43, 4.784, 8.783], [0.022, 5.777, 10.614], [9.149, 4.119, 7.796], [7.866, 6.287, 12.39], [2.651, 0.53, 7.673], [3.955, 5.336, 13.459], [9.586, 7.378, 6.782], [9.504, 0.503, 5.357], [8.792, 3.213, 5.357], [6.974, 1.133, 5.167], [4.339, 1.283, 10.842], [6.045, 9.573, 6.512], [5.125, 0.363, 11.932], [5.433, 1.809, 7.054], [8.686, 4.574, 6.302], [8.106, 2.718, 12.187], [7.021, 2.329, 13.342], [1.223, 2.549, 11.974], [1.196, 0.878, 8.307], [0.485, 3.848, 12.567], [10.424, 8.464, 5.884], [0.097, 2.929, 18.96], [1.167, 10.396, 20.405], [1.349, 2.703, 21.241], [8.696, 6.552, 18.826], [10.222, 1.392, 23.018], [3.313, 4.381, 20.749], [4.966, 8.282, 21.07], [8.465, 2.93, 21.214], [4.932, 1.844, 19.157], [10.216, 4.025, 20.657], [10.077, 9.166, 20.732], [6.971, 9.482, 20.718], [6.722, 5.171, 24.407], [8.442, 4.659, 17.672], [4.974, 9.123, 24.771], [6.008, 0.343, 19.765], [4.974, 7.755, 23.301], [8.568, 5.331, 20.475], [3.218, 3.921, 22.821], [6.722, 6.639, 23.012], [10.226, 3.92, 22.824], [10.222, 5.17, 24.409], [3.22, 1.391, 23.015], [0.171, 4.043, 17.185], [4.969, 3.874, 24.771], [1.475, 9.12, 24.773], [2.801, 1.623, 15.194], [10.221, 6.639, 23.016], [3.156, 3.028, 19.362], [1.474, 3.873, 24.783], [1.471, 1.062, 24.833], [8.472, 1.066, 24.832], [2.169, 1.449, 12.751], [8.468, 6.318, 24.83], [6.729, 3.918, 22.823], [4.973, 1.064, 24.825], [5.116, 2.846, 21.07], [4.973, 2.505, 23.3], [6.73, 9.168, 22.818], [1.652, 1.62, 19.489], [1.471, 7.754, 23.298], [1.471, 6.316, 24.83], [8.473, 7.757, 23.299], [1.561, 6.811, 19.332], [7.895, 7.353, 17.091], [10.195, 7.93, 19.135], [1.84, 1.077, 17.529], [1.491, 7.967, 21.156], [10.222, 10.417, 24.404], [3.06, 9.384, 20.726], [3.473, 0.622, 19.913], [0.042, 5.502, 18.644], [3.224, 6.64, 23.016], [6.724, 10.42, 24.403], [10.224, 9.169, 22.817], [8.665, 10.464, 20.507], [6.832, 4.172, 20.744], [8.458, 7.952, 21.238], [1.471, 2.507, 23.307], [8.474, 2.509, 23.305], [3.221, 10.416, 24.402], [8.477, 3.874, 24.782], [2.021, 3.399, 16.822], [5.126, 5.446, 20.912], [3.221, 5.169, 24.407], [6.726, 1.391, 23.013], [9.214, 0.144, 15.959], [4.974, 6.316, 24.833], [8.476, 9.123, 24.774], [4.89, 6.952, 19.394], [3.221, 9.168, 22.816], [3.191, 8.197, 19.198], [5.354, 7.499, 17.463], [0.007, 1.589, 11.562], [4.167, 1.949, 17.285], [4.016, 8.803, 9.874], [6.9, 4.4, 17.761], [9.241, 1.54, 15.289], [9.563, 2.681, 16.222], [4.015, 10.327, 13.032], [1.274, 6.942, 15.894], [2.755, 1.986, 16.615], [6.695, 8.274, 17.465], [6.964, 8.146, 19.134], [6.121, 4.324, 16.536], [0.507, 5.618, 15.796], [6.575, 5.56, 18.836], [1.421, 5.282, 20.799], [6.643, 3.194, 18.807], [2.483, 10.467, 12.938], [7.845, 1.898, 14.679], [1.831, 7.127, 17.271], [9.676, 9.36, 13.32], [0.006, 9.819, 14.795], [2.496, 7.004, 14.874], [8.848, 9.205, 11.748], [1.809, 9.823, 14.104], [6.676, 9.64, 16.957], [0.343, 8.131, 15.54]]}, "structure_after_r2SCAN": {"cell_angstrom": [10.5, 10.5, 30.0], "elements": "O Si Si Si O O O Si O O O O O O O Si O O Si Si O O Si O O Si O O Si O Si O Si O Si O O O Si O O O O O Si Si O O O Si O O O O Si O O Si O O O O O Si O Si O Si Si Si O O O O O Hf O Hf O O Hf Hf Hf Hf Hf O O O Hf O O O O Hf O Hf O O O O O O O O O O O O O Hf O Hf Hf O Hf Hf O O O O Hf Hf O O O Hf O O Hf O Hf Hf Hf O O O Hf O O O O Hf O O O O O O P P O O P P P O O O O O O P O O O Ti O Ti O O O", "tags": "111010100110101011000100100011101000011111101111011010101000010100111010111121111111212121222221221212221222122122211111211122211122221122122121111111111111111111111111111", "positions_angstrom": [[7.79, 7.932, 12.173], [5.684, 8.639, 10.048], [2.994, 6.621, 13.294], [6.634, 8.382, 7.424], [10.46, 1.481, 14.191], [3.826, 2.789, 8.739], [6.32, 1.081, 12.88], [9.465, 2.589, 8.192], [0.504, 2.255, 7.728], [3.768, 6.268, 19.143], [10.003, 8.414, 10.638], [0.215, 10.23, 7.686], [3.531, 7.599, 12.093], [9.564, 5.928, 6.005], [5.942, 9.645, 11.282], [0.152, 10.073, 6.05], [8.416, 0.334, 11.131], [5.424, 4.678, 11.308], [8.408, 1.641, 5.755], [4.251, 2.934, 7.2], [5.741, 6.997, 7.426], [2.179, 9.73, 11.612], [5.97, 5.375, 7.347], [7.142, 5.053, 6.283], [7.833, 5.607, 10.906], [5.689, 0.572, 6.017], [8.088, 7.968, 6.881], [10.138, 7.206, 8.315], [9.019, 1.823, 11.183], [1.514, 6.28, 12.794], [6.356, 5.499, 10.257], [8.391, 1.663, 7.39], [3.19, 2.083, 10.041], [6.766, 9.087, 8.867], [2.854, 0.858, 6.063], [1.548, 0.157, 5.391], [4.211, 0.313, 5.347], [1.854, 1.11, 9.769], [0.254, 7.241, 9.819], [9.407, 5.92, 12.942], [5.978, 3.486, 13.62], [5.82, 7.038, 10.216], [2.408, 3.201, 10.937], [4.683, 4.481, 6.9], [2.892, 8.426, 10.842], [5.5, 4.871, 12.951], [6.693, 5.918, 13.27], [9.071, 2.487, 9.726], [3.076, 2.492, 6.138], [0.277, 5.461, 12.211], [1.823, 7.688, 9.896], [6.43, 4.784, 8.783], [0.157, 5.814, 10.611], [9.149, 4.119, 7.796], [7.958, 6.338, 12.368], [2.651, 0.53, 7.673], [4.057, 5.413, 13.448], [9.586, 7.378, 6.782], [9.504, 0.503, 5.357], [8.792, 3.213, 5.357], [6.974, 1.133, 5.167], [4.398, 1.319, 10.855], [6.045, 9.573, 6.512], [5.216, 0.419, 11.953], [5.433, 1.809, 7.054], [8.686, 4.574, 6.302], [8.164, 2.758, 12.199], [7.117, 2.378, 13.397], [1.29, 2.614, 11.987], [1.196, 0.878, 8.307], [0.592, 3.923, 12.595], [10.424, 8.464, 5.884], [0.457, 3.413, 18.972], [1.608, 10.991, 20.463], [1.816, 3.35, 21.203], [9.151, 7.064, 18.721], [10.664, 2.051, 22.986], [3.748, 4.936, 20.701], [5.403, 8.887, 21.019], [8.899, 3.554, 21.178], [5.33, 2.382, 19.081], [10.636, 4.627, 20.623], [10.515, 9.733, 20.678], [7.417, 10.069, 20.659], [7.164, 5.83, 24.374], [8.843, 5.134, 17.587], [5.415, 9.782, 24.739], [6.431, 0.899, 19.675], [5.416, 8.414, 23.269], [8.984, 5.938, 20.408], [3.66, 4.579, 22.789], [7.164, 7.297, 22.98], [10.667, 4.579, 22.792], [10.664, 5.828, 24.377], [3.662, 2.05, 22.983], [0.456, 4.391, 17.173], [5.411, 4.532, 24.739], [1.917, 9.778, 24.74], [3.027, 1.805, 15.212], [10.663, 7.298, 22.984], [3.577, 3.602, 19.287], [1.916, 4.531, 24.751], [1.913, 1.721, 24.801], [8.914, 1.725, 24.8], [2.268, 1.512, 12.716], [8.91, 6.976, 24.798], [7.171, 4.577, 22.791], [5.415, 1.723, 24.793], [5.535, 3.447, 21.012], [5.414, 3.164, 23.268], [7.171, 9.827, 22.786], [2.08, 2.179, 19.513], [1.913, 8.413, 23.266], [1.913, 6.975, 24.798], [8.915, 8.415, 23.266], [1.99, 7.34, 19.29], [8.309, 7.898, 17.023], [10.633, 8.438, 19.091], [2.174, 1.413, 17.615], [1.923, 8.55, 21.111], [10.664, 11.075, 24.372], [3.492, 9.944, 20.692], [3.905, 1.212, 19.942], [0.459, 5.968, 18.579], [3.666, 7.299, 22.984], [7.166, 11.078, 24.37], [10.666, 9.827, 22.785], [9.111, 11.025, 20.376], [7.243, 4.755, 20.705], [8.893, 8.576, 21.212], [1.913, 3.166, 23.275], [8.916, 3.168, 23.273], [3.663, 11.074, 24.37], [8.919, 4.533, 24.75], [2.27, 3.679, 16.752], [5.575, 6.047, 20.872], [3.663, 5.827, 24.375], [7.168, 2.049, 22.981], [9.517, 0.48, 16.082], [5.416, 6.975, 24.801], [8.917, 9.781, 24.742], [5.31, 7.531, 19.36], [3.663, 9.826, 22.784], [3.6, 8.748, 19.15], [5.77, 8.036, 17.42], [0.073, 1.674, 11.544], [4.465, 2.319, 17.237], [4.074, 8.869, 9.816], [7.292, 4.906, 17.707], [9.464, 1.821, 15.298], [9.821, 3.035, 16.113], [4.092, 10.371, 13.03], [1.622, 7.246, 15.881], [3.03, 2.267, 16.607], [7.106, 8.812, 17.418], [7.393, 8.702, 19.074], [6.52, 4.801, 16.48], [0.87, 5.923, 15.789], [7.001, 6.085, 18.752], [1.847, 5.878, 20.748], [7.046, 3.722, 18.761], [2.569, 10.531, 12.914], [8.013, 2.053, 14.725], [2.291, 7.48, 17.193], [9.698, 9.459, 13.452], [0.116, 10.004, 14.868], [2.737, 7.31, 14.754], [8.954, 9.242, 11.836], [1.872, 9.949, 14.089], [7.069, 10.165, 16.876], [0.598, 8.389, 15.633]]}, "notes_on_the_results": {"note": "This is one small cell. Its step scatters from cell to cell by 0.6 to 1.2 V, depending on the layer, so only the mean of many is a prediction. A state's shares are as the DFT code divides it among the atoms, and another division would give other shares. In 32 of the 112 cells in the mean, cutting 3 bonds or fewer would part the two films. The other 80 have a mean shift of −0.44 ± 0.11 V."}, "run_times": ["melt and quench of 2 cells with the learned potential PET-MAD, 64 runs (171 atoms): 2,286 to 6,537 s each on 4 vCPUs (AMD EPYC, Intel Xeon).", "r²SCAN relaxation, 127 runs (171 atoms): 95 to 1,172 s each on 16 vCPUs (AMD EPYC, Intel Xeon).", "HSE06 single point, 3 runs (171 atoms): 509 to 821 s each on 16 vCPUs (AMD EPYC, Intel Xeon)."]}